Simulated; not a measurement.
{"formula": "La3InO3", "space_group": "C2/m", "property": "surface energy and work function", "of": {"face": "(1 0 0)", "termination": "O, with In at 0.43 Å beneath it as cut"}, "method": {"name": "r²SCAN on a slab", "program": "dft", "known_error": "In our r²SCAN tests, work functions were 0.2 eV too low on average and up to 0.7 (37 faces of 16 crystals), and five elements' mean surface energies within 21% of measurement; compounds' are untested."}, "notes": ["The surface stress is rough: in our test on one face of a metal, it went from 0.8 to 1.9 N/m with the mesh and the thickness.", "The cut breaks 7.9 La–In (3.51 Å), 3.9 La–La (3.79 Å), 3.9 La–O (2.41 Å) and 2.0 In–In (3.25 Å) bonds per nm², for the two new faces together.", "The slab is bare and stoichiometric. A learned potential (PET-OMat) chose its cut and starting positions, from which r²SCAN relaxed it. A reconstruction may have been missed, and no other thickness was tried."], "structure": {"cell": {"a": 14.903, "b": 4.02, "c": 12.625, "beta": 122.76}, "sites": [["La", "4i", 0.1257, 0, 0.3953], ["La", "4i", 0.1254, 0, 0.9328], ["La", "4i", 0.3467, 0, 0.3012], ["In", "4i", 0.4038, 0, 0.852], ["O", "4i", 0.0617, 0, 0.6829], ["O", "4i", 0.3068, 0, 0.0979], ["O", "4i", 0.3264, 0, 0.4843]], "relaxed_in": "r²SCAN", "starting_structure": "a guess, made by putting other elements into another crystal's structure, and relaxing or resizing it with learned potentials", "slab": {"atoms": 28, "thickness_A": 12.5, "surface_cell": {"a": 4.02, "b": 12.63, "gamma": 90.0}}}, "values": {"surface_energy_J_per_m2": 0.73, "work_function_eV": 2.96, "tensile_surface_stress_averaged_over_directions_N_per_m": 0.3, "outer_atoms_move_out_from_slab_middle_A": {"O": -0.25}}, "ground_state": {"method": "r²SCAN", "program": "dft", "energy_above_hull_meV_per_atom": 7, "magnetic_order": "none"}, "notes_on_the_results": {"notes": ["Another cut of this face gives 0.77 J/m²."]}, "run_times": {"this_property": ["The learned potential PET-OMat, first guess at the structure, which DFT may not use (14 atoms): 9 s on 4 vCPUs (Intel Xeon).", "The learned potential PET-OMat, screening and relaxations of candidate slabs, 3 runs (at most 112 atoms): from 36 s (1 face) to 5.6 min (16 faces) on 16 vCPUs, summing to 6.8 min.", "r²SCAN relaxation in a fixed cell, 4 runs (cell with vacuum): from 41 s (28 atoms, 27 k-points, 6 steps) to 2.0 min (84 atoms, 9 k-points, 6 steps) on 16 vCPUs (AMD EPYC), summing to 4.1 min.", "r²SCAN single point, 7 runs: from 37 s (14 atoms, 98 k-points, cell with vacuum) to 2.6 min (84 atoms, 25 k-points, cell with vacuum) on 16 vCPUs (AMD EPYC), summing to 8.3 min.", "Together these used 5.1 vCPU-hours.", "These runs were for 4 cuts of its faces together."]}}